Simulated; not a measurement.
{"formula": "PdSe4S2Br2", "space_group": "P-1", "property": "Bader charges", "method": {"name": "r²SCAN+rVV10, with Bader's analysis of the density", "program": "our DFT code", "known_error": "In our tests on over 100 crystals, our DFT code's and VASP's mean charges of an element differed by 0.01 e in the median, and by about 0.3 e at most, in perchlorates, where our DFT code's match a calculation with all the electrons."}, "notes": ["Sites are numbered by element in the order of the structure's list, and are given only where an element's atoms differ by 0.05 e or more.", "A Bader charge is not an oxidation state: in a salt it's usually smaller, and in an alloy it also counts how the atoms share the space.", "Our own script averages the atoms' charges, and gives any maximum of the density on a bond between two like atoms of a non-metal or metalloid to those atoms."], "caution": "The crystal's structure or ground state is in some doubt; see the notes after the results.", "values": {"mean_charges_e": {"Pd": 0.36, "Se": 0.22, "S": -0.21, "Br": -0.41}, "charges_of_unlike_sites_e": {"Se1": 0.19, "Se2": 0.24}, "mean_basin_volumes_Å3": {"Pd": 19.2, "Se": 24.5, "S": 26.7, "Br": 33.0}}, "structure": {"cell": {"a": 4.294, "b": 7.616, "c": 8.101, "alpha": 64.29, "beta": 83.46, "gamma": 83.99}, "sites": [["Pd", "1a", 0, 0, 0], ["Se", "2i", 0.1492, 0.2321, 0.4816], ["Se", "2i", 0.1811, 0.7316, 0.2736], ["S", "2i", 0.0448, 0.5115, 0.7482], ["Br", "2i", 0.3946, 0.8591, 0.8392]], "relaxed_in": "r²SCAN+rVV10", "starting_structure": "a calculated one, made by putting other elements into a structure from the Materials Project or the Crystallography Open Database and relaxing it with the learned potential PET-OMat"}, "ground_state": {"method": "r²SCAN+rVV10", "program": "our DFT code", "energy_above_hull_meV_per_atom": 28, "magnetic_order": "none"}, "notes_on_the_results": {"notes": ["The remaining notes are on the crystal's structure and ground state.", "The crystal's relaxation moved far from the starting structure.", "In our tests on compounds of Rh, Ir, Pd, Pt or Au with oxygen or a halogen, so narrow a gap in r²SCAN+rVV10 was typically 45 to 65% narrower than HSE06's, which may itself be too wide."]}, "run_times": {"this_property": ["Our DFT code, r²SCAN+rVV10 single point with Bader charges (9 atoms, 180 k-points): 27 s on 16 vCPUs (Intel Xeon)."]}}